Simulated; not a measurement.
{"formula": "K3Cr11S18", "space_group": "C2/m", "property": "a calculation that gave no result", "of": {"calculation": "the electrons' response", "settings": {"functional": "hse06"}}, "method": {"name": "the electrons' response in HSE06, for the crystal as relaxed in r²SCAN", "program": "dft"}, "notes": ["The remaining notes are on the crystal's structure and ground state.", "r²SCAN can choose the wrong magnetic order, or give one to a crystal that really has none."], "caution": "The crystal's structure or ground state is in some doubt; see the notes after the results.", "structure": {"cell": {"a": 21.28, "b": 3.508, "c": 16.439, "beta": 99.82}, "sites": [["K", "2a", 0, 0, 0], ["K", "4i", 0.3046, 0, 0.4074], ["Cr", "2d", 0, 0.5, 0.5], ["Cr", "4i", 0.0308, 0, 0.7527], ["Cr", "4i", 0.0899, 0, 0.3663], ["Cr", "4i", 0.2079, 0, 0.0713], ["Cr", "4i", 0.3328, 0, 0.1792], ["Cr", "4i", 0.3488, 0, 0.7761], ["S", "4i", 0.076, 0, 0.2178], ["S", "4i", 0.0787, 0, 0.5075], ["S", "4i", 0.1357, 0, 0.7266], ["S", "4i", 0.2064, 0, 0.9241], ["S", "4i", 0.2267, 0, 0.2183], ["S", "4i", 0.3327, 0, 0.6239], ["S", "4i", 0.3657, 0, 0.9259], ["S", "4i", 0.4379, 0, 0.1512], ["S", "4i", 0.4955, 0, 0.6469]], "relaxed_in": "r²SCAN", "starting_structure": "a calculated one from the Materials Project"}, "ground_state": {"method": "r²SCAN", "program": "dft", "energy_above_hull_meV_per_atom": 0, "magnetic_order": "antiferromagnetic"}, "notes_on_the_results": {"notes": ["It was stopped before it finished.", "The remaining notes are on the crystal's structure and ground state.", "Without a U, the gap in r²SCAN of a compound with moments on an open d shell can be several times too narrow."]}, "run_times": {"this_calculation": ["HSE06 single point (64 atoms, 8 k-points, spin-polarised): 4.7 min on 16 vCPUs (Intel Xeon).", "HSE06 DFPT permittivity and Born charges with their ground state, unfinished (64 atoms, 8 k-points, spin-polarised): 13 h on 32 vCPUs (Intel Xeon).", "Together these used 414 vCPU-hours."]}}